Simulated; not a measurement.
{"molecule": "TaCl(OMe)", "what": "How chloro(methoxo)tantalum ionises, takes up an electron and breaks into ions, in the gas", "formula": "CH3ClOTa", "ligands": {"OMe": "methoxo"}, "about": "Each species is calculated as one molecule in vacuum, in its lowest form found. Molecules are chosen to fill series, and some have never been made.", "series": ["The ions of MCl(OMe), in the gas", "The ions of TaClX, in the gas", "The ions of TaClₙ(OMe), in the gas", "The ions of TaCl₂₋ₙ(OMe)ₙ, in the gas", "Ions by the loss of Cl from MCl(OMe), in the gas", "Ions by the loss of Cl from TaClX, in the gas", "Ions by the loss of Cl from TaClₙ(OMe), in the gas", "Ions by the loss of OMe from MCl(OMe), in the gas", "Ions by the loss of X from TaClX, in the gas", "Ions by the loss of OMe from TaClₙ(OMe), in the gas"], "method": {"program": "PySCF 2.15.1, with density fitting. Our own code converges most of its orbitals, by direct minimisation, moves the atoms, and does some of its sums in a faster order.", "structures": "Relaxed in ωB97X-D3(BJ) and def2-TZVP (def2-SVP on C and H past 12 atoms), with core potentials beyond Kr, and with diffuse s and p functions for an anion. Differences of its forces gave the harmonic vibrations. Hirshfeld's charges and spins rest on spherical, spin-restricted Hartree–Fock atoms in their ground configurations, with fractional fillings.", "search": "A neutral's shapes, conformers and spins were searched with the learned potential OrbMol-v2, and then with DFT. Each ion was relaxed in its likely spins, first in def2-SVP, from the neutral's structure, from forms that the potential proposed and, with up to 8 atoms, from stretched and bent ones. It's the lowest form that any start reached, even if its bonds changed. Other isomers weren't searched for, and may lie lower.", "energies": "Differences of single points on those structures, with all electrons and scalar relativity (X2C), in x2c-TZVPPall with diffuse s, p and d functions (on H, x2c-TZVPall with a diffuse s). Each electronic state is the lowest found in ωB97X-D3(BJ), and the other methods start from it. Open shells are unrestricted, and so is a singlet where that was found to lower it. The main method is ωB97M-V, whose VV10 term is added after convergence, and B2GP-PLYP is a double hybrid. Each species has the spin that is lowest in ωB97M-V, unless all three other functionals put another lower. PBE0, and r²SCAN more so, tend to spread a hole or an extra electron too widely, which makes such ions too stable. An anion counts only if it holds its electron, in ωB97M-V and at its own structure, since the energy of one that doesn't depends on the basis.", "CCSD(T)": "On BHandHLYP's determinant of the same state, in x2c-QZVPPall with diffuse s to f functions (on H, x2c-TZVPPall with diffuse s and p). The empty orbitals are cut to the natural ones with fillings over about 10⁻⁴, and MP2 adds the rest. The valence is correlated, with the outer core of groups 1 to 12 and the filled d shell of groups 13 and 14. It isn't extrapolated to a complete basis.", "shared_terms": "Every method's value includes the same spin–orbit shift, from two-component X2C with Boettger's screening, in a split-valence basis, with 30% exact and 70% non-collinear Slater exchange, whose spin part is scaled where a transition metal's spin would otherwise change. In tests that scaling itself lowered a state by up to 0.14 eV (2% of an ionisation energy), and which states had it isn't recorded. The shift can also miss much of a degenerate level's lowering, which matters most in small radicals of heavy metals. Adiabatic values and thresholds are for 0 K, with the same unscaled zero-point energies. Vertical ones have none. An affinity is positive where the anion lies below the neutral.", "neutrals_whose_search_was_refined_in_PBE0-D3(BJ)_in_dft": ["TaCl", "OCH3"]}, "checks_against_measurements": ["On 24 measured vertical ionisation energies of transition metals' compounds (d⁰ and d¹⁰ halides and oxides, metallocenes and two carbonyls), ωB97M-V is off by a mean of 0.22 eV (2.3%), which passes the limit of 5% that was set beforehand, as do its trends. It had no case like this one, so this counts as unchecked.", "On 23 measured adiabatic ionisation energies of transition metals' compounds (small oxides, carbonyls, Cp compounds and three monofluorides), ωB97M-V is off by a mean of 0.22 eV (2.9%), which passes the limit of 5% that was set beforehand, as do its trends. It had no case like this one, so this counts as unchecked.", "On 36 measured adiabatic electron affinities of transition metals' compounds (mostly oxides and carbonyls, with only two halides), ωB97M-V is off by a mean of 0.20 eV (9.8%), which passes the limit of 12% that was set beforehand, as do its trends. It had no case like this one, so this counts as unchecked.", "On 14 measured vertical detachment energies (two thirds of them of metal halides' closed-shell anions), ωB97M-V is off by a mean of 0.13 eV (2.7%), but that is too few to judge. It gave no value for 1 more. Its mean signed error is -2.0%, and its largest is 0.22 eV. Its differences between related molecules are 17% off, and 5 of the 5 that are clearly not zero have the right sign. The other methods' mean errors are PBE0-D3(BJ) 11.1% on 14, r²SCAN-D4 15.0% on 14, B2GP-PLYP-D3(BJ) 5.4% on 14, CCSD(T) 1.2% on 14.", "On 16 measured thresholds of dissociative ionisation (of halomethanes, three hydrides and three carbonyls), ωB97M-V is off by a mean of 0.25 eV (2.1%), which passes the limit of 3% that was set beforehand, as do its trends. It had no case like this one, so this counts as unchecked.", "Vertical affinities and the other thresholds have no check of their own."], "check_of_the_search": "120 of these molecules, of up to 25 atoms, were drawn at random and calculated again from other starts, with twice the search. Of 63 main-group ones, 59 kept their ionisation energies and adiabatic affinity within 0.05 eV (about 0.5% of an ionisation energy), and in 1 a value changed by over 0.2 eV or only one search found the ion. Of 57 with a transition metal, 54 kept their ionisation energies and adiabatic affinity within 0.05 eV (about 0.5% of an ionisation energy), and in none a value changed by over 0.2 eV or only one search found the ion.", "check_in_a_second_code": "Psi4 1.11 repeated ωB97M-V's single points for 56 small molecules drawn at random, from its own first guess and with no search for the electronic state. Of 99 adiabatic ionisation energies and affinities, 88 agree within 0.02 eV (about 0.2% of an ionisation energy, or 1% of an affinity), and 9 differ by over 0.1 eV. In 8 of those Psi4's total energies are the higher, as they would be if it stopped in a higher state. The median difference is 0.3 meV. ", "doubts": ["Some of these results are doubtful; see the notes after them."], "ionisation": {"vertical_ionisation_energy": {"eV": {"ωB97M-V": 7.57, "PBE0-D3(BJ)": 7.32, "r²SCAN-D4": 7.34, "B2GP-PLYP-D3(BJ)": 7.31, "CCSD(T)": 7.43}, "agreement": "They agree on its sign, and span 0.26 eV (3% of ωB97M-V's).", "of_which_eV": {"spin–orbit": 0.05}}, "adiabatic_ionisation_energy": {"eV": {"ωB97M-V": 7.31, "PBE0-D3(BJ)": 7.07, "r²SCAN-D4": 7.09, "B2GP-PLYP-D3(BJ)": 7.12, "CCSD(T)": 7.27}, "agreement": "They agree on its sign, and span 0.24 eV (3% of ωB97M-V's).", "of_which_eV": {"zero-point": 0.01, "spin–orbit": 0.12}}, "the_ion's_relaxation_from_the_neutral's_structure_in_ωB97M-V_eV": -0.33, "the_orbital_that_is_emptied_in_ωB97M-V": {"percent_on": {"Ta 6s": 58, "Ta 5d": 40}, "rms_radius_Å": 1.7, "without_that_electron_it_is_a": "triplet"}}, "attachment": {"vertical_electron_affinity": {"eV": {"ωB97M-V": 0.75, "PBE0-D3(BJ)": 0.77, "r²SCAN-D4": 0.57, "B2GP-PLYP-D3(BJ)": 0.78, "CCSD(T)": 0.84}, "agreement": "They agree on its sign, and span 0.27 eV (36% of ωB97M-V's).", "of_which_eV": {"spin–orbit": -0.2}}, "adiabatic_electron_affinity": {"eV": {"ωB97M-V": 0.84, "PBE0-D3(BJ)": 0.83, "r²SCAN-D4": 0.62, "B2GP-PLYP-D3(BJ)": 0.85, "CCSD(T)": 0.92}, "agreement": "They agree on its sign, and span 0.30 eV (36% of ωB97M-V's).", "of_which_eV": {"zero-point": 0.03, "spin–orbit": -0.2}}, "anion's_vertical_detachment_energy": {"eV": {"ωB97M-V": 1.26, "PBE0-D3(BJ)": 0.95, "r²SCAN-D4": 0.82, "B2GP-PLYP-D3(BJ)": 1.13, "CCSD(T)": 1.21}, "agreement": "They agree on its sign, and span 0.44 eV (35% of ωB97M-V's).", "of_which_eV": {"spin–orbit": 0.03}}, "the_ion's_relaxation_from_the_neutral's_structure_in_ωB97M-V_eV": -0.06, "the_extra_electron's_orbital_in_the_relaxed_anion_in_ωB97M-V": {"percent_on": {"Ta 6s": 66, "Ta 5d": 27, "beyond the free atoms' filled and partly filled shells": 6}, "rms_radius_Å": 2.3, "without_that_electron_it_is_a": "quartet"}}, "breaking": {"a_threshold_is": "The least energy that an electron has to bring, for two parts at rest in their lowest forms. An ion can appear later than that, since no barrier or rate of breaking is calculated, and attachment happens only at the molecule's resonances, which aren't calculated either. A negative threshold means that the step gives out energy. To break a bond into neutrals or an ion pair, an electron usually has to excite the molecule first, which can take several eV more than the energy given. Only the breaks that are listed were calculated, and another, such as one within a ligand or the loss of H2 or HX, may need less.", "breaks": [{"parts": [{"species": "Ta(OMe)", "name": "methoxotantalum", "spins": {"Ta(OMe)": "triplet", "Ta(OMe)⁺": "quartet", "Ta(OMe)⁻": "quartet"}, "in_ωB97M-V_eV": {"adiabatic ionisation energy": 6.65, "adiabatic electron affinity": 0.29}}, {"species": "Cl", "name": "chlorine atom", "spins": {"Cl": "doublet", "Cl⁺": "triplet", "Cl⁻": "singlet"}, "in_ωB97M-V_eV": {"adiabatic ionisation energy": 12.99, "adiabatic electron affinity": 3.59}}], "thresholds": [{"bond dissociation energy at 0 K": "TaCl(OMe) → Ta(OMe) + Cl", "eV": {"ωB97M-V": 5.42, "PBE0-D3(BJ)": 5.42, "r²SCAN-D4": 5.71, "B2GP-PLYP-D3(BJ)": 5.47, "CCSD(T)": 5.3}, "agreement": "They agree on its sign, and span 0.41 eV (8% of ωB97M-V's).", "of_which_eV": {"zero-point": -0.04, "spin–orbit": 0.12}}, {"dissociative ionisation": "e⁻ + TaCl(OMe) → Ta(OMe)⁺ + Cl + 2 e⁻", "eV": {"ωB97M-V": 12.07, "PBE0-D3(BJ)": 11.76, "r²SCAN-D4": 11.93, "B2GP-PLYP-D3(BJ)": 11.92, "CCSD(T)": 11.94}, "agreement": "They agree on its sign, and span 0.31 eV (3% of ωB97M-V's).", "of_which_eV": {"zero-point": -0.03, "spin–orbit": 0.17}, "dissociation_energy_of_TaCl(OMe)⁺_into_these_in_ωB97M-V_eV": 4.76}, {"dissociative ionisation": "e⁻ + TaCl(OMe) → Ta(OMe) + Cl⁺ + 2 e⁻", "eV": {"ωB97M-V": 18.41, "PBE0-D3(BJ)": 18.39, "r²SCAN-D4": 18.74, "B2GP-PLYP-D3(BJ)": 18.36, "CCSD(T)": 18.2}, "agreement": "They agree on its sign, and span 0.54 eV (3% of ωB97M-V's).", "of_which_eV": {"zero-point": -0.04, "spin–orbit": 0.15}, "dissociation_energy_of_TaCl(OMe)⁺_into_these_in_ωB97M-V_eV": 11.09}, {"dissociative attachment": "e⁻ + TaCl(OMe) → Ta(OMe)⁻ + Cl", "eV": {"ωB97M-V": 5.13, "PBE0-D3(BJ)": 5.0, "r²SCAN-D4": 5.17, "B2GP-PLYP-D3(BJ)": 5.22, "CCSD(T)": 4.98}, "agreement": "They agree on its sign, and span 0.24 eV (5% of ωB97M-V's).", "of_which_eV": {"zero-point": -0.07, "spin–orbit": 0.13}, "dissociation_energy_of_TaCl(OMe)⁻_into_these_in_ωB97M-V_eV": 5.97}, {"dissociative attachment": "e⁻ + TaCl(OMe) → Ta(OMe) + Cl⁻", "eV": {"ωB97M-V": 1.83, "PBE0-D3(BJ)": 1.9, "r²SCAN-D4": 2.14, "B2GP-PLYP-D3(BJ)": 1.97, "CCSD(T)": 1.78}, "agreement": "They agree on its sign, and span 0.36 eV (20% of ωB97M-V's).", "of_which_eV": {"zero-point": -0.04, "spin–orbit": 0.16}, "dissociation_energy_of_TaCl(OMe)⁻_into_these_in_ωB97M-V_eV": 2.67}, {"ion pair": "e⁻ + TaCl(OMe) → Ta(OMe)⁺ + Cl⁻ + e⁻", "eV": {"ωB97M-V": 8.48, "PBE0-D3(BJ)": 8.24, "r²SCAN-D4": 8.36, "B2GP-PLYP-D3(BJ)": 8.41, "CCSD(T)": 8.42}, "agreement": "They agree on its sign, and span 0.24 eV (3% of ωB97M-V's).", "of_which_eV": {"zero-point": -0.03, "spin–orbit": 0.21}}]}, {"parts": [{"species": "TaCl", "name": "tantalum monochloride", "spins": {"TaCl": "triplet", "TaCl⁺": "quartet", "TaCl⁻": "quartet"}, "in_ωB97M-V_eV": {"adiabatic ionisation energy": 7.61, "adiabatic electron affinity": 1.12}}, {"species": "OCH3", "name": "methoxy radical", "spins": {"OCH3": "doublet", "OCH3⁺": "singlet", "OCH3⁻": "singlet"}, "in_ωB97M-V_eV": {"adiabatic ionisation energy, to OCH3⁺ (rearranged)": 7.17, "adiabatic electron affinity": 1.46}, "notes": ["OCH3⁺ has 1 stretched or broken C–H bond (1.89 Å) and 1 new O–H contact at a bonding distance (0.98 Å).", "In the search's def2-SVP, the lowest form with the neutral's bonds is a triplet 3.5 eV higher, which may not be a minimum."]}], "thresholds": [{"bond dissociation energy at 0 K": "TaCl(OMe) → TaCl + OCH3", "eV": {"ωB97M-V": 5.36, "PBE0-D3(BJ)": 5.35, "r²SCAN-D4": 5.56, "B2GP-PLYP-D3(BJ)": 5.58, "CCSD(T)": 5.45}, "agreement": "They agree on its sign, and span 0.23 eV (4% of ωB97M-V's).", "of_which_eV": {"zero-point": -0.15, "spin–orbit": -0.14}}, {"dissociative ionisation": "e⁻ + TaCl(OMe) → TaCl⁺ + OCH3 + 2 e⁻", "eV": {"ωB97M-V": 12.97, "PBE0-D3(BJ)": 12.62, "r²SCAN-D4": 12.72, "B2GP-PLYP-D3(BJ)": 13.0, "CCSD(T)": 13.0}, "agreement": "They agree on its sign, and span 0.38 eV (3% of ωB97M-V's).", "of_which_eV": {"zero-point": -0.14, "spin–orbit": 0.21}, "dissociation_energy_of_TaCl(OMe)⁺_into_these_in_ωB97M-V_eV": 5.66}, {"dissociative ionisation": "e⁻ + TaCl(OMe) → TaCl + OCH3⁺ (rearranged) + 2 e⁻", "eV": {"ωB97M-V": 12.53, "PBE0-D3(BJ)": 12.72, "r²SCAN-D4": 13.0, "B2GP-PLYP-D3(BJ)": 12.75, "CCSD(T)": 12.6}, "agreement": "They agree on its sign, and span 0.47 eV (4% of ωB97M-V's).", "of_which_eV": {"zero-point": -0.03, "spin–orbit": -0.14}, "dissociation_energy_of_TaCl(OMe)⁺_into_these_in_ωB97M-V_eV": 5.22}, {"dissociative attachment": "e⁻ + TaCl(OMe) → TaCl⁻ + OCH3", "eV": {"ωB97M-V": 4.23, "PBE0-D3(BJ)": 4.13, "r²SCAN-D4": 4.3, "B2GP-PLYP-D3(BJ)": 4.42, "CCSD(T)": 4.31}, "agreement": "They agree on its sign, and span 0.29 eV (7% of ωB97M-V's).", "of_which_eV": {"zero-point": -0.15, "spin–orbit": -0.11}, "dissociation_energy_of_TaCl(OMe)⁻_into_these_in_ωB97M-V_eV": 5.07}, {"dissociative attachment": "e⁻ + TaCl(OMe) → TaCl + OCH3⁻", "eV": {"ωB97M-V": 3.9, "PBE0-D3(BJ)": 3.98, "r²SCAN-D4": 4.17, "B2GP-PLYP-D3(BJ)": 4.08, "CCSD(T)": 3.91}, "agreement": "They agree on its sign, and span 0.27 eV (7% of ωB97M-V's).", "of_which_eV": {"zero-point": -0.18, "spin–orbit": -0.14}, "dissociation_energy_of_TaCl(OMe)⁻_into_these_in_ωB97M-V_eV": 4.73}, {"ion pair": "e⁻ + TaCl(OMe) → TaCl⁻ + OCH3⁺ (rearranged) + e⁻", "eV": {"ωB97M-V": 11.41, "PBE0-D3(BJ)": 11.49, "r²SCAN-D4": 11.74, "B2GP-PLYP-D3(BJ)": 11.59, "CCSD(T)": 11.45}, "agreement": "They agree on its sign, and span 0.33 eV (3% of ωB97M-V's).", "of_which_eV": {"zero-point": -0.04, "spin–orbit": -0.11}}]}], "notes": ["In ωB97M-V the lowest dissociative ionisation here is e⁻ + TaCl(OMe) → Ta(OMe)⁺ + Cl + 2 e⁻, at 12.07 eV. It's the lowest in the other methods too.", "In ωB97M-V the lowest dissociative attachment here is e⁻ + TaCl(OMe) → Ta(OMe) + Cl⁻, at 1.83 eV. It's the lowest in the other methods too."]}, "structures": [{"species": "TaCl(OMe)", "spin": "doublet", "⟨S²⟩_in_ωB97M-V": 0.96, "spins_relaxed": ["doublet", "quartet"], "electronic_energies_of_other_low_spins_over_this_one_eV": {"quartet": {"ωB97M-V": 0.16, "PBE0-D3(BJ)": -0.14, "r²SCAN-D4": -0.06, "B2GP-PLYP-D3(BJ)": 0.01}}, "starts_relaxed": {"by the learned potential": 66, "by DFT": 10}, "in_ωB97X-D3(BJ)": {"parts": [{"part": "Ta", "count": 1, "Hirshfeld_charge_e": 0.32, "Hirshfeld_spin": 1.0}, {"part": "Cl", "count": 1, "distances_Å": {"Ta–Cl": 2.299}, "Hirshfeld_charge_e": -0.21, "Hirshfeld_spin": 0.0}, {"part": "OMe", "count": 1, "distances_Å": {"Ta–O": 1.845}, "Hirshfeld_charge_e": -0.11, "Hirshfeld_spin": -0.01}], "angles_degrees": {"Cl–Ta–O": [180]}, "zero_point_energy_eV": 1.171, "harmonic_wavenumbers_cm⁻¹": "30 33 237 239 384 524 1190 1190 1233 1484 1501 1502 3058 3142 3142", "atoms_Å": "Ta 0.000 0.000 0.000; Cl 1.113 1.112 1.677; C -1.548 -1.569 -2.389; O -0.881 -0.891 -1.354; H -0.981 -2.462 -2.664; H -2.545 -1.860 -2.051; H -1.635 -0.911 -3.257"}}, {"species": "TaCl(OMe)⁺", "spin": "triplet", "⟨S²⟩_in_ωB97M-V": 2.0, "spins_relaxed": ["singlet", "triplet"], "electronic_energies_of_other_low_spins_over_this_one_eV": {"singlet": {"ωB97M-V": 0.08, "PBE0-D3(BJ)": 0.16, "r²SCAN-D4": 0.13, "B2GP-PLYP-D3(BJ)": 0.13, "note": "This is a mixture of spins (⟨S²⟩ is 0.84 in ωB97M-V), so the pure singlet's gap may differ much. It's probably about twice as large."}}, "starts_relaxed": {"by the learned potential": 44, "by DFT": 10}, "in_ωB97X-D3(BJ)": {"parts": [{"part": "Ta", "count": 1, "Hirshfeld_charge_e": 0.94, "Hirshfeld_spin": 1.93}, {"part": "Cl", "count": 1, "distances_Å": {"Ta–Cl": 2.227}, "Hirshfeld_charge_e": -0.02, "Hirshfeld_spin": 0.05}, {"part": "OMe", "count": 1, "distances_Å": {"Ta–O": 1.79}, "Hirshfeld_charge_e": 0.09, "Hirshfeld_spin": 0.02}], "angles_degrees": {"Cl–Ta–O": [124]}, "zero_point_energy_eV": 1.179, "harmonic_wavenumbers_cm⁻¹": "47 68 190 201 450 570 1155 1175 1180 1483 1488 1491 3099 3206 3209", "atoms_Å": "Ta 0.000 0.000 0.000; Cl -0.013 -0.176 2.221; C -1.419 -2.353 -1.642; O -0.735 -1.200 -1.107; H -0.881 -3.243 -1.322; H -2.438 -2.349 -1.259; H -1.409 -2.260 -2.727"}}, {"species": "TaCl(OMe)⁻", "spin": "triplet", "⟨S²⟩_in_ωB97M-V": 2.03, "spins_relaxed": ["singlet", "triplet", "quintet"], "electronic_energies_of_other_low_spins_over_this_one_eV": {"singlet": {"ωB97M-V": 0.32, "PBE0-D3(BJ)": 0.22, "r²SCAN-D4": -0.09, "B2GP-PLYP-D3(BJ)": 0.21, "note": "This is a mixture of spins (⟨S²⟩ is 1.00 in ωB97M-V), so the pure singlet's gap may differ much. It's probably about twice as large."}}, "starts_relaxed": {"by the learned potential": 66, "by DFT": 12}, "in_ωB97X-D3(BJ)": {"parts": [{"part": "Ta", "count": 1, "Hirshfeld_charge_e": -0.33, "Hirshfeld_spin": 2.0}, {"part": "Cl", "count": 1, "distances_Å": {"Ta–Cl": 2.381}, "Hirshfeld_charge_e": -0.37, "Hirshfeld_spin": 0.01}, {"part": "OMe", "count": 1, "distances_Å": {"Ta–O": 1.89}, "Hirshfeld_charge_e": -0.3, "Hirshfeld_spin": -0.01}], "angles_degrees": {"Cl–Ta–O": [179]}, "zero_point_energy_eV": 1.144, "harmonic_wavenumbers_cm⁻¹": "41 44 179 183 319 477 1189 1190 1265 1478 1500 1500 2992 3048 3048", "atoms_Å": "Ta 0.000 0.000 0.000; Cl 1.101 1.166 1.760; C -1.466 -1.605 -2.443; O -0.858 -0.926 -1.406; H -0.957 -2.560 -2.636; H -2.517 -1.820 -2.205; H -1.440 -1.011 -3.366"}}], "notes_on_the_results": {"doubts": ["The methods disagree on the spin of TaCl(OMe): the quartet is lower in PBE0-D3(BJ) and r²SCAN-D4, by up to 0.14 eV. The relaxed TaCl(OMe) is taken as the doublet in every method.", "In ωB97M-V, TaCl(OMe) is a mixture of spins (⟨S²⟩ is 0.96, against 0.75 for a pure doublet), and no energy is corrected for that.", "The methods disagree on the spin of TaCl(OMe)⁻: the singlet is lower in r²SCAN-D4, by up to 0.09 eV. The relaxed TaCl(OMe)⁻ is taken as the triplet in every method.", "In the reference determinant of CCSD(T), Ta(OMe) is a mixture of spins (⟨S²⟩ is 2.18, against 2.00 for a pure triplet), which makes CCSD(T) and B2GP-PLYP-D3(BJ) less sure.", "The doublet of Ta(OMe)⁺ lies too close to its quartet to be sure of its spin.", "The methods disagree on the spin of TaCl: the quintet is lower in PBE0-D3(BJ) and r²SCAN-D4, by up to 0.22 eV. The relaxed TaCl is taken as the triplet in every method.", "In the reference determinant of B2GP-PLYP-D3(BJ), TaCl is a mixture of spins (⟨S²⟩ is 2.36, against 2.00 for a pure triplet), which makes B2GP-PLYP-D3(BJ) less sure."]}, "run_times": ["search over shapes, conformers and spins, with the learned potential OrbMol-v2, 2 runs (6 to 7 atoms): 22 to 44 s each on 4 vCPUs (AMD EPYC).", "ωB97X-D3(BJ) relaxations of a neutral species, with its vibrations, and its single points in four functionals and with spin–orbit coupling, and its ions at that structure, its Hartree–Fock orbitals and its dipole in small fields, in PySCF, 5 runs (1 to 7 atoms): 20 to 1,694 s each on 4 vCPUs (AMD EPYC).", "CCSD(T) in a quadruple-zeta basis, in PySCF, 6 runs (7 atoms): 380 to 719 s each on 16 vCPUs (AMD EPYC, Intel Xeon).", "search over the ions' shapes, conformers and spins, with the learned potential OrbMol-v2, 3 runs (5 to 7 atoms): 28 to 49 s each on 4 vCPUs (AMD EPYC, Intel Xeon).", "ωB97X-D3(BJ) relaxations of a cation, with its vibrations, and its single points in four functionals and with spin–orbit coupling, in PySCF, 5 runs (1 to 7 atoms): 14 to 900 s each on 4 vCPUs (AMD EPYC, Intel Xeon).", "ωB97X-D3(BJ) relaxations of an anion, with its vibrations, and its single points in four functionals and with spin–orbit coupling, in PySCF, 5 runs (1 to 7 atoms): 13 to 1,077 s each on 4 vCPUs (AMD EPYC).", "CCSD(T) in a quadruple-zeta basis, in PySCF, 3 runs (6 atoms): 188 to 773 s each on 8 vCPUs (AMD EPYC).", "CCSD(T) in a quadruple-zeta basis, in PySCF, 9 runs (1 to 5 atoms): 6 to 327 s each on 4 vCPUs (AMD EPYC)."]}